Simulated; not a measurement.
{"title": "Diffusion of O through Ti₃SiC₂, as an interstitial", "series": ["Light impurities in Ti₃SiC₂, between the sites", "O in conducting carbides, between the sites"], "method": "Plane-wave PAW DFT in VASP 6.6.1, in a neutral periodic cell of the ideal crystal, of fixed size, with no spin–orbit coupling. The supercells have no spin, though PBEsol tested the guest's main structures for a moment. The learned potentials PET-OMat-S 1.0 and PET-MAD-S 1.6 proposed structures and shaped the optimiser's steps, and give none of the values. r²SCAN relaxed them with quicker settings: a coarse 2×2×2 k-mesh, a smearing of 0.2 eV, a cutoff of 400 eV, and softer PAW datasets, some with fewer semicore shells. Those also gave the guest's force constants, by central differences with the host held still. Its final energies are single points at 500 eV, with the recommended or harder datasets, on a 5×5×4 mesh in the coarse mesh's density (Harris's energy), extrapolated from a smearing of 0.1 eV to none. For those each structure was given any symmetry that it had within 0.1 Å, and stretched to those datasets' lattice, which was relaxed at 800 eV. r²SCAN+rVV10, PBEsol and RPBE gave single points at those structures on the coarse mesh, stretched to each one's own lattice (for r²SCAN+rVV10 only to first order, by the pressure), and take r²SCAN's correction for the mesh and its force constants. Each relaxed its own gases and elements.", "search": "Between them the potentials found 46 forms and tried 150 paths. r²SCAN's runs on those that could matter numbered 46 for single points, 4 for relaxations and 3 for searches for saddles. Each new saddle that converged was followed down to its ends. Twenty random cases were searched again, harder and from another seed but with the same potentials. They gave no path that was over 0.02 eV (1%) lower. The guest may push out a host atom that stays near, but the crystal has no other defect. In a real film, grain boundaries are often much faster than the lattice.", "definitions": "A migration barrier is the highest saddle of the lowest path found on which the guest can travel without end in those directions, over its lowest form. Directions are on the conventional cell's three axes. The diffusivity is a lone interstitial's, from harmonic transition-state theory for each hop found, summed over the crystal's network of them. It counts only the guest's own vibrations, and leaves out the host's, tunnelling, recrossing, expansion, melting and changes of phase. The theory fails where a barrier is under a few kT, and an error of 0.1 eV is 0.75 decades at 400 °C. The activation energy and D₀ are those of the tangent to ln D against 1/kT. The permeability is the interstitials' steady flux times a film's thickness, with 1 bar of each named gas on one side and no guest on the other. It assumes a dilute solution, surfaces in equilibrium with the gases, and that no compound of the guest forms, so under a reactive gas it's only a coefficient, to be scaled down to the guest's real activity. A relaxation volume is the defect's swelling of the crystal at a fixed shape: the rise in the cell's pressure times its volume, over the bulk modulus for an even scaling of the perfect crystal. A free crystal's can differ much where the crystal is anisotropic or its atoms shift under pressure, and a small one even in sign. The strain energy is roughly what the even swelling would release, and hasn't been taken off.", "known_errors": "The main method was set against measurements of B, C, N or O in compounds: 1 of its activation energies was off by 8% (0.17 eV too high). That had too few cases for a verdict. Any other quantity here is unchecked. In tests, a still finer mesh moved barriers by up to 0.04 eV (3%) in eight cases, harder datasets at 600 eV by up to 0.01 eV (1%) in six, and a self-consistent density by as much in five. The fine mesh's own correction can be 0.2 eV (about 10%), so the path that the coarse one chose may not be quite the lowest. The cell's size wasn't tested. Relaxation volumes come from the coarse mesh, and were up to 12% off for five interstitials, and probably about 20% for copper's vacancy, though one doubtful test gave 50%. A hop that seemed to lie well under the highest had only one single point, which can miss its top.", "doubts": ["Some of these results are doubtful; see the notes after them."], "host": {"name": "Ti₃SiC₂", "structure": "layered MAX phase", "space_group": "P6_3/mmc (194)", "r²SCAN lattice constants, Å": [3.07, 3.07, 17.682], "r²SCAN bulk modulus, under a uniform stretch with no relaxation, GPa": 207, "supercell": "192 sites, about 12 Å or more from their images", "formation energy, eV per atom": {"r²SCAN": -0.96, "r²SCAN+rVV10": -0.98, "PBEsol": -0.92, "RPBE": -0.85}, "r²SCAN mean Bader charges, e": {"Ti": 1.59, "Si": -1.03, "C": -1.88}}, "traps": "In r²SCAN, the C vacancy binds this guest by 3.43 eV. In r²SCAN, the Si vacancy binds this guest by 1.30 eV. In r²SCAN, the Ti vacancy binds this guest by 1.38 eV. That vacancy isn't a plain one: when alone a host atom takes another element's site, and with the guest a host atom takes another element's site. With vacancies in equilibrium, r²SCAN has at most about 10^-5 of the guests as interstitials at 400 °C. So a measured diffusivity would be that much lower, unless the guest moves faster with vacancies, which wasn't calculated. Such traps lower the effective diffusivity, but not the steady permeation by interstitials.", "values": {"migration barrier within the (0 0 1) plane, eV": {"static": {"r²SCAN": 1.2, "r²SCAN+rVV10": 1.23, "PBEsol": 1.34, "RPBE": 1.08}, "with zero-point energies": {"r²SCAN": 1.17, "r²SCAN+rVV10": 1.21, "PBEsol": 1.32, "RPBE": 1.05}}, "migration barrier in all three dimensions, eV": {"static": {"r²SCAN": 5.29, "r²SCAN+rVV10": 5.29, "PBEsol": 5.09, "RPBE": 4.96}, "with zero-point energies": {"r²SCAN": 5.29, "r²SCAN+rVV10": 5.29, "PBEsol": 5.1, "RPBE": 4.97}}, "agreement": "r²SCAN, r²SCAN+rVV10, PBEsol and RPBE put the lowest static barrier from 1.08 to 1.34 eV, a spread of 22% of r²SCAN's value.", "diffusivity in the fastest direction": {"direction, in r²SCAN at 400 °C": "within the (0 0 1) plane", "log₁₀ D, with D in m²/s": {"100 °C": {"r²SCAN": -22.7, "r²SCAN+rVV10": -23.2, "PBEsol": -24.3, "RPBE": -21.1}, "400 °C": {"r²SCAN": -15.5, "r²SCAN+rVV10": -15.8, "PBEsol": -16.4, "RPBE": -14.6}, "800 °C": {"r²SCAN": -12.2, "r²SCAN+rVV10": -12.4, "PBEsol": -12.7, "RPBE": -11.6}}, "activation energy at 400 °C, eV": {"r²SCAN": 1.19, "r²SCAN+rVV10": 1.23, "PBEsol": 1.31, "RPBE": 1.07}, "log₁₀ D₀ at 400 °C, with D₀ in m²/s": {"r²SCAN": -6.6, "r²SCAN+rVV10": -6.6, "PBEsol": -6.6, "RPBE": -6.6}}, "diffusivity in the slowest direction": {"direction, in r²SCAN at 400 °C": "along [0 0 1]", "log₁₀ D, with D in m²/s": {"100 °C": {"r²SCAN": -76.9, "r²SCAN+rVV10": -77.0, "PBEsol": -74.0, "RPBE": -72.6}, "400 °C": {"r²SCAN": -45.1, "r²SCAN+rVV10": -45.2, "PBEsol": -43.5, "RPBE": -42.8}, "800 °C": {"r²SCAN": -30.5, "r²SCAN+rVV10": -30.5, "PBEsol": -29.5, "RPBE": -29.0}}, "activation energy at 400 °C, eV": {"r²SCAN": 5.27, "r²SCAN+rVV10": 5.27, "PBEsol": 5.03, "RPBE": 4.94}, "log₁₀ D₀ at 400 °C, with D₀ in m²/s": {"r²SCAN": -5.7, "r²SCAN+rVV10": -5.7, "PBEsol": -5.9, "RPBE": -5.8}}, "log₁₀ of the permeability in the fastest direction, in atoms m⁻¹ s⁻¹": {"under O₂": {"100 °C": {"r²SCAN": 38.4, "r²SCAN+rVV10": 39.1, "PBEsol": 35.6, "RPBE": 31.4}, "400 °C": {"r²SCAN": 29.2, "r²SCAN+rVV10": 29.6, "PBEsol": 27.6, "RPBE": 25.4}, "800 °C": {"r²SCAN": 25.0, "r²SCAN+rVV10": 25.3, "PBEsol": 24.0, "RPBE": 22.6}}, "under H₂O and H₂": {"100 °C": {"r²SCAN": 10.1, "r²SCAN+rVV10": 10.8, "PBEsol": 5.2, "RPBE": 4.7}, "400 °C": {"r²SCAN": 14.7, "r²SCAN+rVV10": 15.1, "PBEsol": 12.0, "RPBE": 11.7}, "800 °C": {"r²SCAN": 17.0, "r²SCAN+rVV10": 17.2, "PBEsol": 15.3, "RPBE": 15.1}}}}, "the lowest form, in r²SCAN": {"form": "The guest is on a site of C, 0.03 Å from its centre. An atom of C (3.6 Å from the guest) lies off the sites, or shares one.", "guest's nearest atoms' distances, Å": {"Ti": [2.1, 2.12, 2.12, 2.2, 2.23, 2.23]}, "guest's Bader charge, e": -1.42, "guest's Bader volume, Å³": 10.5, "quanta of the guest's vibrations, meV": [50, 54, 55], "relaxation volume, Å³": 4.8, "strain energy of the fixed cell, eV": 0.01, "atoms around the guest (x y z from it, Å)": "Ti -1.53 -0.88 -1.13; Ti -0.01 1.79 -1.13; Ti 1.55 -0.90 -1.13; Ti 1.55 0.89 1.28; Ti -0.01 -1.82 1.28; Ti -1.58 0.90 1.28; C 1.52 2.64 -0.01; C 3.05 0.00 -0.01; C 1.52 -2.66 -0.01; C -1.55 2.64 -0.01; C -1.54 -2.67 -0.02; C -3.08 0.00 -0.02; C -0.02 1.76 2.54; C 1.51 -0.89 2.54; C -1.54 -0.89 2.53"}, "the highest saddle for travel within the (0 0 1) plane, in r²SCAN": {"on a hop in which": "the guest moves 2.01 Å", "form": "The guest lies 0.91 Å from the nearest site, which is one of Si. Site with no atom of its own within 0.7 Å: Si (0.9 Å from the guest). An atom of Si (1.7 Å from the guest) lies off the sites, or shares one.", "guest's nearest atoms' distances, Å": {"Si": [1.67], "Ti": [1.89]}, "guest's Bader charge, e": -1.5, "guest's Bader volume, Å³": 12.3, "quanta of the guest's vibrations across the path, meV": [20, 85], "relaxation volume, Å³": 7.4, "strain energy of the fixed cell, eV": 0.02, "atoms around the guest (x y z from it, Å)": "Si 0.00 1.56 -0.59; Ti 0.00 -1.04 1.58; Ti 0.00 -0.96 -2.42; Ti 1.55 1.66 1.55; Ti -1.55 1.66 1.55; Si -1.92 -2.13 -0.47; Si 1.92 -2.13 -0.47; C 1.53 -0.13 2.65; C -1.53 -0.13 2.65; Si -3.20 0.80 -0.49; Si 3.20 0.80 -0.49; Ti 1.57 1.72 -2.54; Ti -1.57 1.72 -2.54"}, "the highest saddle for travel in all three dimensions, in r²SCAN": {"on a hop in which": "the guest moves 1.47 Å", "form": "The guest lies 1.55 Å from the nearest site, which is one of C.", "guest's nearest atoms' distances, Å": {"C": [1.69], "Ti": [1.9, 1.9, 1.92, 2.18]}, "guest's Bader charge, e": -1.08, "guest's Bader volume, Å³": 7.3, "quanta of the guest's vibrations across the path, meV": [78, 86], "relaxation volume, Å³": 10.9, "strain energy of the fixed cell, eV": 0.03, "atoms around the guest (x y z from it, Å)": "C -1.32 -0.76 0.72; Ti 0.34 -1.74 -0.69; Ti -1.33 1.17 -0.69; Ti 0.35 0.20 1.88; Ti 1.81 1.04 -0.61; C 0.32 0.18 -2.22; C 0.32 2.11 0.74; C 1.99 -0.78 0.74; Ti -2.78 -1.60 -0.64; Ti -1.22 -2.52 1.78; Ti -2.79 0.20 1.78; C -1.22 -2.49 -1.94; C -2.77 0.19 -1.94; Ti -1.25 -0.72 -3.09; C 0.32 -3.40 0.63; C -2.78 1.98 0.63"}, "path": {"about": "These hops can be repeated without end, with any steps between forms that differ by under 0.35 Å, which are taken to have no barrier and aren't listed. Energies here are r²SCAN's with the quicker settings, which can be 0.1 eV or more off, over form A, which is the lowest. A form with no energy wasn't fully relaxed in DFT, and its shape may be a learned potential's. A is in none of these hops, so the barrier includes their forms' height over it, and reaching them from A may cost more.", "forms": {"A": {"energy, eV": 0.0, "form": "The guest is on a site of C, 0.03 Å from its centre. An atom of C (3.6 Å from the guest) lies off the sites, or shares one.", "guest's nearest atoms' distances, Å": {"Ti": [2.1, 2.12, 2.12, 2.2, 2.23, 2.23]}}, "B": {"energy, eV": 0.03, "form": "The guest lies 1.77 Å from the nearest site, which is one of Si.", "guest's nearest atoms' distances, Å": {"Si": [1.95, 1.95, 1.95], "Ti": [2.07, 2.07]}}, "C": {"energy, eV": 0.2, "form": "The guest lies 1.07 Å from the nearest site, which is one of Si. Site with no atom of its own within 0.7 Å: Si (1.1 Å from the guest). An atom of Si (1.6 Å from the guest) lies off the sites, or shares one.", "guest's nearest atoms' distances, Å": {"Si": [1.63], "Ti": [1.98, 2.06, 2.06]}}, "D": {"energy, eV": 0.24, "form": "The guest lies 1.15 Å from the nearest site, which is one of Si.", "guest's nearest atoms' distances, Å": {"Si": [1.6], "Ti": [2.01, 2.01, 2.01]}}}, "hops": [{"from": "B", "to": "C", "in which": "the guest moves 2.01 Å", "top, eV": 1.22}, {"from": "C", "to": "D", "top, eV": null, "note": "No saddle was shown to join these forms. The path is a learned potential's or a straight one, which DFT checked only by single points."}, {"from": "D", "to": "C", "top, eV": null, "note": "No saddle was shown to join these forms. The path is a learned potential's or a straight one, which DFT checked only by single points."}, {"from": "C", "to": "B", "in which": "the guest moves 2.01 Å", "top, eV": 1.22}]}, "notes_on_the_results": {"doubts": ["In the lowest interstitial at least one of the host's atoms has left its own site, which may take a high barrier. The values assume that such an atom stays near, though it may go off altogether and leave the guest with a vacancy."]}, "run_times": ["a perfect crystal, relaxed in r²SCAN in VASP, 5 runs (2 to 12 atoms): 68 to 1,081 s each on 32 vCPUs (AMD EPYC, Intel Xeon).", "a perfect crystal, relaxed in PBEsol in VASP, 4 runs (2 to 12 atoms): 35 to 332 s each on 32 vCPUs (AMD EPYC).", "a perfect crystal, relaxed in RPBE in VASP, 4 runs (2 to 12 atoms): 33 to 594 s each on 32 vCPUs (AMD EPYC, Intel Xeon).", "a perfect crystal, relaxed in r²SCAN+rVV10 in VASP, 4 runs (2 to 12 atoms): 68 to 914 s each on 32 vCPUs (AMD EPYC).", "a reference gas, relaxed in r²SCAN in VASP, with its vibrations, 3 runs (2 to 3 atoms): 197 to 478 s each on 16 vCPUs (AMD EPYC).", "a reference gas, relaxed in PBEsol in VASP, with its vibrations, 3 runs (2 to 3 atoms): 195 to 297 s each on 16 vCPUs (AMD EPYC, Intel Xeon).", "a reference gas, relaxed in RPBE in VASP, with its vibrations, 3 runs (2 to 3 atoms): 90 to 297 s each on 16 vCPUs (AMD EPYC, Intel Xeon).", "a reference gas, relaxed in r²SCAN+rVV10 in VASP, with its vibrations, 3 runs (2 to 3 atoms): 550 to 1,077 s each on 16 vCPUs (AMD EPYC).", "single points in r²SCAN and r²SCAN+rVV10 in VASP, with Bader charges by critic2, and r²SCAN's levels on the fine mesh, 6 runs (192 to 193 atoms): 6,792 to 13,969 s each on 32 vCPUs (AMD EPYC, Intel Xeon).", "a PBEsol single point in VASP, on the coarse mesh, 6 runs (192 to 193 atoms): 1,619 to 4,605 s each on 16 vCPUs (AMD EPYC, Intel Xeon).", "a RPBE single point in VASP, on the coarse mesh, 6 runs (192 to 193 atoms): 2,381 to 5,424 s each on 16 vCPUs (AMD EPYC, Intel Xeon).", "a search for forms and paths with the learned potential PET-OMat-S 1.0, which only proposes structures (193 atoms): 1,317 s on 8 vCPUs (Intel Xeon).", "a search for forms and paths with the learned potential PET-MAD-S 1.6, which only proposes structures (193 atoms): 2,617 s on 8 vCPUs (Intel Xeon).", "the choice of the next runs, with any further paths from the learned potential PET-OMat-S 1.0, 7 runs: 3 to 714 s each on 4 vCPUs (AMD EPYC).", "a r²SCAN single point in VASP, to screen a proposed structure, 46 runs (193 atoms): 1,436 to 3,804 s each on 16 vCPUs (AMD EPYC, Intel Xeon).", "a r²SCAN relaxation in VASP, with the guest's force constants, 4 runs (193 atoms): 4,717 to 13,634 s each on 32 vCPUs (AMD EPYC, Intel Xeon).", "a r²SCAN search for a saddle in VASP, with the guest's force constants and a descent to its ends, 3 runs (193 atoms): 12,636 to 21,516 s each on 32 vCPUs (AMD EPYC, Intel Xeon).", "PBEsol single points in VASP, with and without spin, 2 runs (193 atoms): 5,107 to 8,203 s each on 16 vCPUs (AMD EPYC)."]}